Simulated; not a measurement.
{"formula": "RbTi2(PO4)3", "space_group": "R-3c", "property": "relaxed structure and ground state", "method": {"name": "BLYP", "program": "dft", "in_general": "The crystal is relaxed with density functional theory in a plane-wave PAW code, using BLYP, a GGA functional, with spin. DFT starts from a learned potential's guess (PET-MAD or PET-OMat) where that lies near the starting structure, and from the starting structure too where the guess goes far. A few collinear magnetic orders are tried wherever a moment survives, and the relaxation keeps the starting symmetry unless such an order lowers it. All this is at 0 K, for perfectly ordered crystals, without zero-point energy, spin–orbit coupling, a Hubbard U or long-range dispersion forces."}, "structure": {"cell": {"a": 8.508, "c": 23.891}, "sites": [["Rb", "6b", 0, 0, 0], ["Ti", "12c", 0, 0, 0.1509], ["P", "18e", 0.2807, 0, 0.25], ["O", "36f", 0.0307, 0.2006, 0.899], ["O", "36f", 0.0593, 0.2099, 0.199]], "relaxed_in": "BLYP", "starting_structure": "a measured one from the Crystallography Open Database", "before_relaxation": {"space_group": "R-3c", "cell": {"a": 8.29, "c": 23.53}, "sites": [["Rb", "6b", 0, 0, 0], ["Ti", "12c", 0, 0, 0.1514], ["P", "18e", 0.2804, 0, 0.25], ["O", "36f", 0.0304, 0.2008, 0.8982], ["O", "36f", 0.0657, 0.2126, 0.1993]]}}, "values": {"volume_Å3_per_atom": 13.87, "density_g_per_cm3": 3.1, "formation_energy_eV_per_atom": -2.602, "band_gap_eV": 2.55, "least_direct_gap_eV": 2.58, "magnetic_order": "none"}, "measured": ["Measured at 295 K: a = 8.290 Å and c = 23.530 Å (Duhlev, Acta Crystallographica C, 1994; COD 2010095). The relaxed volume is 6.9% larger. In the measured cell, the relaxed fractional coordinates put every atom within 0.05 Å of its measured place."], "notes_on_the_results": {"notes": ["Relaxed RbTi₂(PO₄)₃: space group R-3c, 36 atoms in the primitive cell, 13.87 Å³ per atom, 3.10 g/cm³", "Neighbours: Rb has 12 O (6 at 2.89 and 6 at 3.47 Å) [6 more O at 4.10 Å]. Ti has 6 O (3 at 1.96 and 3 at 1.99 Å) [TiO₆ octahedron, angles 87 to 96°]. P has 4 O at 1.55 Å. O1 has 1 P at 1.55 Å, 1 Ti at 1.99 Å (P–O–Ti 159°) and 1 Rb at 2.89 Å. O2 has 1 P at 1.55 Å, 1 Ti at 1.96 Å (P–O–Ti 146°) and 1 Rb at 3.47 Å. The shortest Rb–Ti distance is 3.61 Å and Rb–P 3.67 Å.", "Formation energy: −2.602 eV per atom, from bcc Rb (space group Im-3m), hcp Ti (space group P6_3/mmc), black P (space group Cmce; measured enthalpies usually start from red P or else from white P, which lies higher) and O₂ molecules.", "Magnetism: no moments survive from a start with parallel spins.", "Band gap (BLYP): 2.55 eV, indirect, from Γ to a point near k = (0, 0, 1). At their nearest, the two edges' k-points lie 0.26 Å⁻¹ apart. The least direct gap is 2.58 eV, at a point near k = (0, 0, 0.65). Here k is in the reciprocal axes of the conventional cell."]}, "run_times": {"this_calculation": ["The learned potential PET-MAD, first guess at the structure, which DFT may not use (36 atoms): 12 s on 4 vCPUs (Intel Xeon).", "BLYP single point, 2 runs (36 atoms): 22 s (25 k-points, spin-polarised) and 24 s (108 k-points) on 4 vCPUs (AMD EPYC).", "BLYP relaxation (36 atoms, 25 k-points, 9 steps): 8 s on 16 vCPUs (AMD EPYC).", "BLYP single point with band energies, 2 runs (36 atoms, 25 k-points): 10 s (bands at 29 k-points) and 17 s (bands at 30 k-points) on 16 vCPUs (AMD EPYC).", "Together these used 13 vCPU-minutes."]}}